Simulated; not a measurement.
{"formula": "TeSe2O6", "space_group": "R3", "property": "quasiparticle band gap", "method": {"name": "G₀W₀ from r²SCAN, without phonons or spin–orbit coupling, but for the values that name the coupling", "program": "dft", "known_error": "In our tests on 25 oxides such as SnO₂, CaO and LaAlO₃, G₀W₀ from r²SCAN missed 12 measured band gaps by 0.4 eV on average, either way, and lay 0.3 above 13 edges of absorption."}, "notes": ["For the gap with spin–orbit coupling, each band edge is moved as the coupling moves it in r²SCAN.", "Excitons absorb light below this gap: by some tens of meV in a covalent semiconductor, by up to several tenths of an eV in an oxide, and by 1 to 4 eV where molecular ions or separate groups, such as NO₂⁻ or VO₄³⁻, hold them.", "The DFT code gives the quasiparticle levels, and our own scripts extrapolate them in plane waves and k-points and interpolate them onto a denser mesh of k-points.", "Coordinates of k are in the reciprocal axes of the conventional cell."], "values": {"band_gap_eV": 2.72, "gap_type": "indirect, but nearly direct", "valence_top_at": "Γ", "conduction_bottom_at": "near k = (0, 0, 0.27)", "least_direct_gap_eV": 2.73, "least_direct_gap_at": "near k = (0, 0, 0.14)", "numerical_error_eV": 0.08, "quasiparticle_weight_at_valence_top": 0.76, "quasiparticle_weight_at_conduction_bottom": 0.79, "gap_between_the_same_states_in_r²SCAN_eV": 1.62, "gap_between_the_same_states_with_bare_exchange_eV": 7.8, "band_gap_with_spin_orbit_eV": 2.43, "least_direct_gap_with_spin_orbit_eV": 2.45}, "structure": {"cell": {"a": 5.047, "c": 18.81}, "sites": [["Te", "3a", 0, 0, 0], ["Se", "3a", 0, 0, 0.2242], ["Se", "3a", 0, 0, 0.4431], ["O", "9b", 0.0334, 0.6808, 0.9293], ["O", "9b", 0.0342, 0.3524, 0.0712]], "relaxed_in": "r²SCAN+rVV10", "starting_structure": "a calculated one from the Alexandria database"}, "ground_state": {"method": "r²SCAN+rVV10", "program": "dft", "energy_above_hull_meV_per_atom": 113, "band_gap_eV": 1.61, "band_gap_with_spin_orbit_eV": 1.33, "magnetic_order": "none"}, "notes_on_the_results": {"notes": ["G₀W₀ starts from r²SCAN without rVV10, whose gap on this structure is 1.62 eV.", "At their nearest, the two edges' k-points lie 0.09 Å⁻¹ apart.", "On 49 k-points, with the screening and the empty bands cut off at 100 eV, G₀W₀'s gap is an unconverged 2.32 eV. Extrapolating the mesh, from 32 and 49 points, changes that by −0.01 eV. Extrapolating the basis, by runs with harder PAW files and cutoffs of up to 260 eV on a coarser mesh, and by a remainder that is fitted to higher cutoffs in small cells, changes it by +0.40 eV. An edge lies between the mesh's points, where the correction is interpolated. The numerical error is about ±0.08 eV, mostly from the basis.", "The remaining notes are on the crystal's structure and ground state.", "Another structure of this formula, one from OQMD in space group P2_1/c, whose strongest bonds, judged by their lengths, form a three-dimensional network, lies 34 meV per atom below the crystal."]}, "run_times": {"this_property": ["G₀W₀@r²SCAN quasiparticle energies with their ground state, 6 runs (9 atoms): from 7 s (4 k-points, 356 bands, 100 eV screening cutoff) to 43 s (4 k-points, 1,359 bands, 260 eV screening cutoff) on 4 vCPUs (Intel Xeon), summing to 2.2 min.", "r²SCAN+rVV10 single point with band energies, 2 runs (9 atoms, 81 k-points): 8 s (bands at 4 k-points) and 9 s (bands at 10 k-points) on 4 vCPUs (Intel Xeon).", "r²SCAN single point, 2 runs (9 atoms): 5 s (81 k-points) and 20 s (320 k-points) on 4 vCPUs (AMD EPYC).", "r²SCAN single point with band energies, 3 runs (9 atoms, 81 k-points): from 8 s (bands at 7 k-points) to 20 s (bands at 90 k-points) on 4 vCPUs (AMD EPYC), summing to 38 s.", "r²SCAN+SOC single point with band energies (9 atoms, 81 k-points, with a search for the band edges over many further k-points): 8 s on 16 vCPUs (AMD EPYC).", "r²SCAN single point with band energies (9 atoms, 81 k-points, bands at 4 k-points): 7 s on 4 vCPUs (Intel Xeon).", "Together these used 17 vCPU-minutes."]}}